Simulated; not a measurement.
{"formula": "CaMn2Ge2", "space_group": "I4/mmm", "property": "electric field gradients and quadrupole couplings", "method": {"name": "r²SCAN", "program": "dft", "known_error": "In our tests on 74 crystals, none a known magnet or with a U, 83 quadrupole couplings lay typically 10% from the measured ones, but small ones can be far off, and in four salts with nearly degenerate d orbitals Fe's Mössbauer splittings were mostly 1.6 to 3 times too large."}, "notes": ["The gradients are for atoms at rest. Vzz is the tensor's principal value of largest size. A coupling is the size of eQVzz/h, for the isotope's tabulated quadrupole moment Q (Stone, IAEA, INDC(NDS)-0833, 2021).", "The gradients are those of the magnetic state, whose order, uneven filling of the orbitals or slight distortion can give a site a gradient or an asymmetry that the structure's symmetry forbids. Where it makes a site's atoms differ, the largest is given. An NQR line leaves out the hyperfine field of that order, which would split it.", "The remaining notes are on the crystal's structure and ground state.", "r²SCAN can give a metal moments that are too large, or that the real one lacks, and can choose the wrong order.", "r²SCAN's large moments on Mn made several metals' volumes over 5% too large in our tests."], "caution": "Some of these results are doubtful; see the notes after them.", "values": {"sites": {"Ca": {"Vzz_1e21_V_per_m2": -0.58, "asymmetry": 0.0, "isotope": "43Ca", "quadrupole_coupling_size_MHz": 0.573, "highest_NQR_line_MHz": 0.123}, "Mn": {"Vzz_1e21_V_per_m2": 0.86, "asymmetry": 0.0, "Vzz_axis": "along c", "isotope": "55Mn", "quadrupole_coupling_size_MHz": 6.87, "highest_NQR_line_MHz": 2.06}, "Ge": {"Vzz_1e21_V_per_m2": 10.1, "asymmetry": 0.0, "isotope": "73Ge", "quadrupole_coupling_size_MHz": 47.9, "highest_NQR_line_MHz": 7.99}}}, "structure": {"cell": {"a": 4.189, "c": 10.768}, "sites": [["Ca", "2a", 0, 0, 0], ["Mn", "4d", 0, 0.5, 0.25], ["Ge", "4e", 0, 0, 0.3826]], "relaxed_in": "r²SCAN", "starting_structure": "a measured one from the Crystallography Open Database"}, "ground_state": {"method": "r²SCAN", "program": "dft", "energy_above_hull_meV_per_atom": 0, "magnetic_order": "antiferromagnetic"}, "notes_on_the_results": {"notes": ["By Löwdin's projections, Mn's d orbitals hold 5.58 electrons, and dxy + dx²−y² − (dxz + dyz)/2 − dz² is +0.02, with z along the axis of Vzz. These counts move charge from anions to cations, so they compare only between sites with like neighbours, and to about 0.03 electron. A positive imbalance makes Vzz more positive, but uneven p orbitals, which aren't counted, often outweigh it.", "At Ca and Ge, a coarser mesh of k-points may change the gradient by up to a quarter, or by 0.04 × 10²¹ V/m² where it is small."]}, "run_times": {"this_property": ["r²SCAN single point with electric field gradients (5 atoms, 4,000 k-points, spin-polarised): 41 s on 16 vCPUs (AMD EPYC).", "r²SCAN single point with electric field gradients (5 atoms, 1,944 k-points, spin-polarised): 31 s on 4 vCPUs (AMD EPYC).", "r²SCAN single point (5 atoms, 864 k-points, spin-polarised): 45 s on 4 vCPUs (Intel Xeon).", "Together these used 16 vCPU-minutes."]}}